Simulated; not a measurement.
{"formula": "Y2ScAg", "space_group": "P4mm", "property": "altermagnetism and spin splitting", "method": {"name": "r²SCAN", "program": "dft", "known_error": "Its classing of a given order agreed with a second analysis for all 137 antiferromagnets in our tests, so it is as sure as the calculated order and structure."}, "notes": ["The remaining notes are on the crystal's structure and ground state.", "r²SCAN can give a metal moments that are too large, or that the real one lacks, and can choose the wrong order."], "caution": "The crystal's structure or ground state is in some doubt; see the notes after the results.", "values": {"is_altermagnet": false, "largest_spin_moment_within_a_sphere_μB": 0.21}, "structure": {"cell": {"a": 3.53, "c": 8.532}, "sites": [["Y", "1a", 0, 0, 0], ["Y", "1b", 0.5, 0.5, 0.3097], ["Sc", "1a", 0, 0, 0.5877], ["Ag", "1b", 0.5, 0.5, 0.7681]], "relaxed_in": "r²SCAN", "starting_structure": "a calculated one from the Alexandria database"}, "ground_state": {"method": "r²SCAN", "program": "dft", "energy_above_hull_meV_per_atom": 70, "magnetic_order": "antiferromagnetic"}, "notes_on_the_results": {"notes": ["In the calculated order, spins are opposed in half of the Sc–Sc pairs at 3.53 Å and in half of the Y1–Y1 pairs at 3.53 Å. An element's sites are numbered as they come in the structure. The real crystal's pattern can be another.", "It isn't an altermagnet, since a translation takes one spin's atoms to the other's, which makes the two spins' bands the same at every k-point. None of the orders that were searched is one.", "The remaining notes are on the crystal's structure and ground state.", "In its magnetic order, a distortion strains the crystal by up to 0.3%, which is averaged out in the structure that is given."]}}